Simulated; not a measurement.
{"formula": "KCu3Se2", "space_group": "C2/m", "property": "Seebeck coefficient against doping and temperature", "of": {"carriers": "electrons"}, "method": {"name": "Boltzmann equation at a constant relaxation time, on HSE06's bands with spin–orbit coupling, as our own script fitted them to its levels and r²SCAN's", "program": "The DFT code and BoltzTraP2 26.3.1", "known_error": "In our tests on 16 doped crystals with gaps under 1 eV in r²SCAN, it missed 66 measured coefficients by 20 μV/K in the median, and nine in ten by under 70."}, "notes": ["BoltzTraP2 interpolated the bands from 422 k-points that symmetry leaves distinct, and misses further points near the edges by about 6 meV.", "Each mass is that of one parabolic band with as many electrons and the same conductivity or Seebeck coefficient. Those are of the electrons alone, and count the undoped crystal's own among them.", "The values without an axis are for grains of all orientations side by side. In so low a symmetry the axes are the conductivity's principal ones, which are found anew at each doping and temperature.", "While one sign of carrier conducts, the coefficient depends on how the relaxation time changes with energy, and not on its length. The second set of values has scattering in proportion to the density of states, which in doped crystals missed measurements by more, nearly always falling short, and sometimes had the wrong sign.", "The highest power factor is sought among the dopings of 10¹⁷ to 10²¹ per cm³ that give the coefficient the carriers' own sign, and leave the Fermi level within 0.5 eV of the gap.", "Doping only moves the Fermi level in the static crystal's bands, which is crude at 10²¹ per cm³. Phonon drag and polarons are left out, and whether the crystal can be so doped or so heated isn't calculated.", "The remaining notes are on the crystal's structure and ground state.", "r²SCAN puts Cu's and Ag's filled d levels too high, so such a compound's gap is typically 0.6 to 1.1 eV too narrow, and can close."], "caution": "Some of these results are doubtful; see the notes after them.", "values": {"net_doping_per_cm3": [1e+18, 1e+19, 1e+20, 1e+21], "seebeck_coefficient_microvolt_per_K": {"300 K": [-301, -128, -38, null], "600 K": [-396, -208, -75, null], "900 K": [-449, -264, -110, null]}, "seebeck_coefficient_with_scattering_by_density_of_states_microvolt_per_K": {"300 K": [-247, -84, -12, null], "600 K": [-335, -150, -29, null], "900 K": [-388, -198, -49, null]}, "seebeck_coefficient_by_axis_microvolt_per_K": {"best conducting": {"300 K": [-306, -132, -41, null], "600 K": [-403, -215, -81, null], "900 K": [-464, -273, -118, null]}, "second": {"300 K": [-300, -127, -36, null], "600 K": [-394, -206, -71, null], "900 K": [-450, -260, -103, null]}, "third": {"300 K": [-294, -120, -32, null], "600 K": [-384, -197, -66, null], "900 K": [-418, -250, -98, null]}}, "conductivity_over_relaxation_time_1e18_per_ohm_m_s": {"300 K": [0.12, 1.2, 9.0, null], "600 K": [0.11, 1.1, 8.8, null], "900 K": [0.1, 1.0, 8.4, null]}, "conductivity_over_relaxation_time_by_axis_1e18_per_ohm_m_s": {"best conducting": {"300 K": [0.16, 1.6, 14, null], "600 K": [0.16, 1.5, 14, null], "900 K": [0.15, 1.5, 13, null]}, "second": {"300 K": [0.11, 1.0, 7.8, null], "600 K": [0.099, 0.96, 7.5, null], "900 K": [0.091, 0.87, 7.1, null]}, "third": {"300 K": [0.095, 0.87, 5.5, null], "600 K": [0.081, 0.76, 5.3, null], "900 K": [0.071, 0.67, 5.0, null]}}, "undoped_seebeck_coefficient_microvolt_per_K": {"600 K": -337, "900 K": -241}, "undoped_seebeck_coefficient_with_scattering_by_density_of_states_microvolt_per_K": {"600 K": -826, "900 K": -552}, "undoped_seebeck_coefficient_by_axis_microvolt_per_K": {"best conducting": {"600 K": 322, "900 K": 244}, "second": {"600 K": -888, "900 K": -629}, "third": {"600 K": -758, "900 K": -470}}, "undoped_conductivity_over_relaxation_time_1e18_per_ohm_m_s": {"600 K": 0.00033, "900 K": 0.015}, "undoped_conductivity_over_relaxation_time_by_axis_1e18_per_ohm_m_s": {"best conducting": {"600 K": 0.00043, "900 K": 0.018}, "second": {"600 K": 0.00034, "900 K": 0.016}, "third": {"600 K": 0.00023, "900 K": 0.011}}, "undoped_carriers_of_each_sign_per_cm3": {"600 K": 2100000000000000.0, "900 K": 1.1e+17}, "fermi_level_above_the_conduction_band_bottom_eV": {"300 K": [-0.02, 0.06, 0.29, null], "600 K": [-0.11, 0.03, 0.27, null], "900 K": [-0.21, -0.02, 0.25, null]}, "conductivity_mass_in_electron_masses": {"300 K": [0.23, 0.24, 0.31, null], "600 K": [0.25, 0.26, 0.32, null], "900 K": [0.28, 0.28, 0.34, null]}, "seebeck_mass_in_electron_masses": {"300 K": [0.22, 0.23, 0.27, null], "600 K": [0.23, 0.24, 0.28, null], "900 K": [0.25, 0.25, 0.29, null]}, "highest_power_factor_over_relaxation_time_1e10_W_per_m_K2_s": {"300 K": 1.9, "600 K": 5.4, "900 K": 10}, "doping_at_that_power_factor_per_cm3": {"300 K": 9e+18, "600 K": 3e+19, "900 K": 7e+19}, "seebeck_coefficient_at_that_power_factor_microvolt_per_K": {"300 K": -132, "600 K": -128, "900 K": -128}, "gap_of_these_bands_eV": 1.02}, "structure": {"cell": {"a": 15.172, "b": 3.995, "c": 8.4, "beta": 112.23}, "sites": [["K", "4i", 0.1356, 0, 0.0477], ["Cu", "4i", 0.0603, 0, 0.4135], ["Cu", "4i", 0.3106, 0, 0.5527], ["Cu", "4i", 0.4143, 0, 0.3775], ["Se", "4i", 0.1976, 0, 0.6878], ["Se", "4i", 0.4777, 0, 0.7663]], "relaxed_in": "r²SCAN", "starting_structure": "a calculated one from the Open Quantum Materials Database"}, "ground_state": {"method": "r²SCAN", "program": "dft", "energy_above_hull_meV_per_atom": 23, "magnetic_order": "none"}, "notes_on_the_results": {"notes": ["The bands are r²SCAN's, corrected by a fit to HSE06's own levels at 39 k-points. Near the edges the fit misses a point that is left out of it by about 7 meV, on average.", "The bands have a gap of 1.02 eV, against a gap of 0.38 eV in r²SCAN with spin–orbit coupling.", "Within 0.3 eV of their bottom, the conduction bands have minima at Γ (one valley).", "The undoped values hang on the gap, and the coefficient above all on the assumption that electrons and holes have the same relaxation time. At 600 K they hold only for a perfect crystal, since a real one's defects can outnumber so few carriers. At 600 K the coefficient can be tens of μV/K off, since the sums count no state over 18 kT from the Fermi level. At 300 K the gap is too wide for the sums to give them.", "A null Seebeck coefficient at one doping is where the Fermi level would lie over 0.5 eV beyond the gap, which wasn't calculated.", "The remaining notes are on the crystal's structure and ground state.", "Learned potentials relaxed some other structures of this formula and put them higher, and DFT didn't calculate them, so one may still be lower."]}, "run_times": {"this_property": ["r²SCAN+SOC single point with band energies, 8 runs (12 atoms, 80 k-points): from 11 s (bands at 9 k-points) to 69 s (bands at 58 k-points) on 16 vCPUs, summing to 4.8 min.", "Gaussian-process model of a hybrid's correction to the bands, 3 runs: 2 s each on 4 vCPUs (AMD EPYC), summing to 6 s.", "HSE06+SOC single point with band energies, 4 runs (12 atoms, 20 k-points, light settings): from 57 s (bands at 9 k-points) to 1.9 min (bands at 6 k-points) on 32 vCPUs, summing to 6.3 min.", "BoltzTraP2, band interpolation and Boltzmann transport (12 atoms, 7 bands, 422 irreducible k-points): 7 s on 4 vCPUs (AMD EPYC).", "BoltzTraP2, band interpolation and search for valleys (12 atoms, 7 bands, 422 irreducible k-points): 6 s on 4 vCPUs (AMD EPYC).", "Together these used 4.7 vCPU-hours."]}}